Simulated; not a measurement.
{"formula": "FePt9Sn2", "space_group": "P4/mmm", "property": "electric field gradients and quadrupole couplings", "method": {"name": "r²SCAN", "program": "dft", "known_error": "These runs use the DFT code's usual PAW data, as the ground state did."}, "notes": ["The gradients are for atoms at rest. Vzz is the tensor's principal value of largest size. A site's number counts its element's sites in the structure's order.", "Spin–orbit coupling is left out, which can move the gradients at and beside Pt and Sn. In our tests it moved some heavy elements' by next to nothing, and Bi's in Bi₂Se₃ by over half.", "The gradients are those of the magnetic state, whose order, uneven filling of the orbitals or slight distortion can give a site a gradient or an asymmetry that the structure's symmetry forbids. Where it makes a site's atoms differ, the largest is given.", "The remaining notes are on the crystal's structure and ground state.", "r²SCAN puts the magnetic metals Cr, Fe and Co too low in energy beside many of their compounds, so one that has been made can seem unstable, most of all where that element is among its competing phases.", "r²SCAN can give a metal moments that are too large, or that the real one lacks, and can choose the wrong order."], "caution": "Some of these results are doubtful; see the notes after them.", "structure": {"cell": {"a": 3.976, "c": 11.969}, "sites": [["Fe", "1a", 0, 0, 0], ["Pt", "1c", 0.5, 0.5, 0], ["Pt", "2e", 0, 0.5, 0.5], ["Pt", "2h", 0.5, 0.5, 0.3301], ["Pt", "4i", 0, 0.5, 0.1573], ["Sn", "2g", 0, 0, 0.3275]], "relaxed_in": "r²SCAN", "starting_structure": "a calculated one from the Alexandria database"}, "values": {"sites": {"Fe": {"Vzz_1e21_V_per_m2": -0.56, "asymmetry": 0.03}, "Pt1": {"Vzz_1e21_V_per_m2": -6.47, "asymmetry": 0.12, "Vzz_axis": "along c"}, "Pt2": {"Vzz_1e21_V_per_m2": -16.4, "asymmetry": 0.1, "Vzz_axis": "at right angles to c"}, "Pt3": {"Vzz_1e21_V_per_m2": -16.0, "asymmetry": 0.01, "Vzz_axis": "along c"}, "Pt4": {"Vzz_1e21_V_per_m2": -11.0, "asymmetry": 0.05, "Vzz_axis": "at right angles to c"}, "Sn": {"Vzz_1e21_V_per_m2": 1.5, "asymmetry": 0.01}}}, "ground_state": {"method": "r²SCAN", "program": "dft", "energy_above_hull_meV_per_atom": 7, "magnetic_order": "antiferromagnetic"}, "notes_on_the_results": {"notes": ["By Löwdin's projections in the DFT code, Pt2's d orbitals hold 9.06 electrons, and dxy + dx²−y² − (dxz + dyz)/2 − dz² is +0.02, with z along the axis of Vzz; Pt3's d orbitals hold 9.07 electrons, and dxy + dx²−y² − (dxz + dyz)/2 − dz² is +0.01, with z along the axis of Vzz; Pt4's d orbitals hold 9.04 electrons, and dxy + dx²−y² − (dxz + dyz)/2 − dz² is +0.04, with z along the axis of Vzz. These counts move charge from anions to cations, so they compare only between sites with like neighbours, and to about 0.03 electron. A positive imbalance makes Vzz more positive, but uneven p orbitals, which aren't counted, often outweigh it.", "The gradient at Pt1, Pt2, Pt3 and Pt4 is what is left of large parts that cancel.", "At Fe and Sn, a coarser mesh of k-points may change the gradient by up to a quarter, or by 0.04 × 10²¹ V/m² where it is small.", "We haven't compared a gradient at Pt1, Pt2, Pt3 and Pt4 with measurement, so the known error doesn't cover it."]}, "run_times": {"this_property": ["r²SCAN single point with electric field gradients (24 atoms, 480 k-points, spin-polarised): 7.9 min on 16 vCPUs (Intel Xeon).", "r²SCAN single point with electric field gradients on a coarser k-mesh as a check (24 atoms, 270 k-points, spin-polarised): 80 s on 16 vCPUs (Intel Xeon).", "r²SCAN single point (24 atoms, 300 k-points, spin-polarised): 1.8 min on 16 vCPUs (AMD EPYC).", "Together these used 2.9 vCPU-hours."]}}